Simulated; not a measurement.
{"material": "amorphous Lu₁O₁.₂₉N₀.₁₄ on monolayer MoS₂", "family": "amorphous insulators on monolayer channels", "design": {"channel": "MoS2", "host": "Lu", "guest": null, "share": 0.3, "nitrogen": 0.1}, "what": "one periodic stack of amorphous Lu₁O₁.₂₉N₀.₁₄ and monolayer MoS₂, with two interfaces", "formula": "Lu45Mo12H8N7O61S24", "method": "A stack is periodic, with one perfect trigonal prismatic sheet of 12 formula units between the two faces of a film of the insulator. The film was melted and quenched alone by the learned potential PET-MAD, with every mass set to 25 u, and four hydrogens on each face, which extra anions balance (two H₂O in an oxide). Restraints kept it within 21 Å, the anions apart, and each hydrogen on an anion near its face. That potential, with D3's dispersion, laid the sheet on the film and set the stack's height. Then r²SCAN+rVV10 relaxed its atoms for up to about eight steps at Γ, and r²SCAN at one other k-point lined up the sheet and the film's middle by the potentials at their atoms. The insulator's edges are medians over 6 cells of the glass alone, which PET-MAD quenched and r²SCAN relaxed. They are from PBE0 with 1/ε∞ of exact exchange, in one snapshot of PET-MAD's zero-point and 300 K vibrations. The sheet is cut from the 2H crystal, as r²SCAN+rVV10 relaxes that. Its edges are the free sheet's in HSE06, each moved as spin–orbit coupling moves r²SCAN's. The code is our DFT code, but for the crystal, the spin–orbit shifts and the glass's ε∞, which are VASP's.", "check_against_measurements": {"summary": "This method failed its check, against 20 barriers for holes by photoemission on MoS₂ and WS₂ of one or more layers. A change of insulator was 1.31 eV off (root mean square), where 0.5 was allowed and predicting no change gives 1.28. The values were 1.0 eV off, and the worst, one each of TiO₂ and ZnO, 2.5 eV. Three changes of channel on silica were 0.95 eV off, against 0.57. Six conduction edges by internal photoemission were from 0.4 eV too low to 1.4 eV too high. These figures are from before hydrogen was tethered to the anions in the melt. The channel's gap, which the barrier for electrons subtracts, is unchecked, as are the density, the permittivity and the bonds.", "properties": {}}, "caveats": ["The barriers rest on the dipoles of the film's faces, which the potential and the assumed amount of hydrogen set, and the standard errors leave that out. The potential feels no long-range field, and nothing keeps a film unpolarised. So a stack's barriers are for the film's middle, between faces whose own can differ by 2 eV. An insulator that is grown on a sheet may meet it quite differently, and its screening of the sheet's gap isn't included.", "A stack has a gap if r²SCAN gives it over 0.3 eV at its one k-point. The others are averaged in, and the mean is unsound if they are the majority.", "By our own rule, a cell is partly crystallised if its cations' strongest Bragg peak is over half a perfect crystal's. Glassy ones have 0.15 to 0.4 of it, and some lie between.", "The hybrid's gaps of these glasses can miss those of real films by about 2 eV either way. Silica's is 9.9 eV against a measured 8.9 (Afanas'ev and Stesmans, 2000).", "The quick quench leaves defects in some films, such as molecules of water, or silicon with under four anions."], "this_stack": {"electron_barrier_ev": null, "hole_barrier_ev": null, "r2scan_gap_at_one_k_point_ev": 0.066}, "mean_of_all_stacks": {"electron_barrier_ev": null, "hole_barrier_ev": null, "percent_with_a_gap": 25.0}, "partly_crystallised": false, "strongest_bragg_peak_of_the_cations": 0.309, "closest_pair_across_without_hydrogen": {"atoms": "S–O", "angstrom": 2.64}, "hydrogens_on_no_anion": 0, "oxygens_with_two_or_more_hydrogens": 0, "quench_ps": 14.7, "structure_from_learned_potential": {"lattice_angstrom": [[11.0, 0.0, 0.0], [-5.5, 9.526, 0.0], [0.0, 0.0, 23.82]], "sites_fractional": [["Mo", 0.197, 0.6835, 0.0748], ["S", 0.8648, 0.3515, 0.0094], ["S", 0.8603, 0.35, 0.1391], ["Mo", 0.363, 0.0162, 0.075], ["S", 0.03, 0.6847, 0.0098], ["S", 0.0293, 0.6805, 0.1393], ["Mo", 0.1962, 0.1831, 0.077], ["S", 0.8645, 0.8524, 0.0113], ["S", 0.8629, 0.8515, 0.1419], ["Mo", 0.3617, 0.5176, 0.0761], ["S", 0.0317, 0.1848, 0.011], ["S", 0.0293, 0.186, 0.142], ["Mo", 0.5279, 0.8504, 0.0744], ["S", 0.1974, 0.5174, 0.0096], ["S", 0.1955, 0.5187, 0.1411], ["Mo", 0.5313, 0.3504, 0.0754], ["S", 0.1953, 0.0177, 0.0109], ["S", 0.1975, 0.0164, 0.1414], ["Mo", 0.6978, 0.6859, 0.0761], ["S", 0.3623, 0.3498, 0.0114], ["S", 0.3665, 0.3519, 0.1408], ["Mo", 0.8642, 0.0174, 0.0756], ["S", 0.5294, 0.6831, 0.0109], ["S", 0.5296, 0.6859, 0.1407], ["Mo", 0.6957, 0.1833, 0.0737], ["S", 0.3618, 0.8498, 0.0092], ["S", 0.3636, 0.8508, 0.1404], ["Mo", 0.8629, 0.5175, 0.0742], ["S", 0.5289, 0.1843, 0.0089], ["S", 0.5303, 0.1832, 0.1401], ["Mo", 0.0292, 0.8502, 0.0761], ["S", 0.6953, 0.5185, 0.0101], ["S", 0.6979, 0.5189, 0.1403], ["Mo", 0.0309, 0.3524, 0.0753], ["S", 0.6973, 0.0165, 0.0091], ["S", 0.6954, 0.0155, 0.1376], ["O", 0.6831, 0.302, 0.7026], ["N", 0.7913, 0.3229, 0.8623], ["O", 0.0516, 0.2035, 0.5482], ["Lu", 0.743, 0.317, 0.291], ["Lu", 0.3646, 0.1922, 0.6026], ["N", 0.1585, 0.6547, 0.3676], ["O", 0.0442, 0.7057, 0.8317], ["Lu", 0.8803, 0.8072, 0.4455], ["O", 0.3529, 0.5789, 0.405], ["Lu", 0.8962, 0.7859, 0.8064], ["O", 0.7816, 0.9409, 0.6163], ["Lu", 0.2072, 0.8526, 0.4052], ["O", 0.3017, 0.1116, 0.6858], ["O", 0.7255, 0.2162, 0.5263], ["O", 0.1203, 0.374, 0.3475], ["O", 0.7883, 0.5692, 0.7779], ["Lu", 0.2365, 0.7819, 0.5314], ["Lu", 0.9995, 0.639, 0.3162], ["Lu", 0.7217, 0.3096, 0.4347], ["Lu", 0.6199, 0.7956, 0.557], ["O", 0.6612, 0.9466, 0.4883], ["O", 0.5076, 0.7527, 0.702], ["Lu", 0.0545, 0.1842, 0.3965], ["O", 0.6207, 0.4036, 0.2727], ["Lu", 0.5141, 0.0349, 0.5147], ["O", 0.7899, 0.7355, 0.5275], ["O", 0.3224, 0.0256, 0.5408], ["O", 0.9785, 0.4464, 0.2624], ["O", 0.4484, 0.3911, 0.3562], ["O", 0.9382, 0.2957, 0.6333], ["Lu", 0.6349, 0.5098, 0.5445], ["O", 0.4984, 0.6148, 0.4978], ["Lu", 0.1202, 0.485, 0.4312], ["Lu", 0.9628, 0.7792, 0.583], ["O", 0.2994, 0.4787, 0.2579], ["Lu", 0.7368, 0.8693, 0.3192], ["O", 0.0318, 0.8058, 0.2554], ["Lu", 0.7102, 0.2436, 0.6197], ["O", 0.7009, 0.6831, 0.2792], ["O", 0.5605, 0.0403, 0.7983], ["Lu", 0.0842, 0.3838, 0.7129], ["O", 0.2822, 0.3309, 0.6274], ["O", 0.2191, 0.1973, 0.2709], ["Lu", 0.2261, 0.1751, 0.7541], ["O", 0.3568, 0.3062, 0.5224], ["O", 0.1369, 0.5456, 0.524], ["O", 0.9996, 0.8043, 0.3679], ["Lu", 0.3073, 0.61, 0.3254], ["O", 0.5281, 0.0495, 0.6369], ["Lu", 0.4161, 0.375, 0.2637], ["N", 0.3101, 0.9873, 0.332], ["O", 0.1039, 0.9517, 0.7744], ["Lu", 0.0383, 0.5317, 0.6144], ["Lu", 0.5013, 0.9964, 0.3081], ["Lu", 0.7189, 0.7834, 0.6845], ["N", 0.3114, 0.8762, 0.7276], ["Lu", 0.1185, 0.9905, 0.3075], ["O", 0.9763, 0.5139, 0.7065], ["O", 0.0549, 0.1771, 0.7137], ["O", 0.3457, 0.4801, 0.9081], ["Lu", 0.4214, 0.1822, 0.3799], ["Lu", 0.5558, 0.837, 0.7872], ["O", 0.9503, 0.0564, 0.3209], ["Lu", 0.2976, 0.5259, 0.8318], ["Lu", 0.491, 0.103, 0.7229], ["O", 0.2055, 0.1093, 0.4094], ["O", 0.6853, 0.1084, 0.2543], ["Lu", 0.2315, 0.4025, 0.5516], ["N", 0.6201, 0.18, 0.3565], ["O", 0.2345, 0.5498, 0.651], ["O", 0.087, 0.4314, 0.798], ["Lu", 0.0951, 0.2982, 0.2677], ["Lu", 0.2567, 0.8551, 0.8163], ["O", 0.7634, 0.8585, 0.7667], ["Lu", 0.8609, 0.136, 0.5027], ["O", 0.0931, 0.0049, 0.596], ["O", 0.4427, 0.2255, 0.7842], ["Lu", 0.4134, 0.5185, 0.6728], ["Lu", 0.5599, 0.5656, 0.9052], ["O", 0.0794, 0.8319, 0.488], ["O", 0.9058, 0.7645, 0.6727], ["O", 0.9152, 0.2781, 0.4346], ["Lu", 0.166, 0.0821, 0.5043], ["O", 0.3508, 0.0191, 0.883], ["O", 0.5154, 0.8197, 0.3327], ["Lu", 0.4122, 0.4366, 0.4442], ["Lu", 0.5538, 0.4573, 0.7857], ["O", 0.5716, 0.6189, 0.6071], ["Lu", 0.525, 0.7755, 0.431], ["O", 0.3247, 0.4107, 0.7553], ["O", 0.8247, 0.4772, 0.359], ["O", 0.6484, 0.4692, 0.4491], ["O", 0.9548, 0.0216, 0.4602], ["O", 0.5334, 0.6253, 0.8233], ["O", 0.8475, 0.5406, 0.594], ["O", 0.5055, 0.1746, 0.456], ["O", 0.1901, 0.3442, 0.4587], ["O", 0.4354, 0.82, 0.5655], ["O", 0.3745, 0.8568, 0.4545], ["O", 0.3572, 0.7374, 0.8297], ["Lu", 0.3675, 0.802, 0.654], ["N", 0.6984, 0.7494, 0.3915], ["Lu", 0.6705, 0.5459, 0.3564], ["O", 0.7897, 0.7472, 0.8871], ["Lu", 0.1427, 0.8906, 0.689], ["O", 0.5788, 0.3326, 0.5975], ["Lu", 0.5492, 0.1961, 0.8546], ["Lu", 0.9897, 0.1154, 0.6302], ["O", 0.5749, 0.4014, 0.8719], ["N", 0.1511, 0.7618, 0.6146], ["O", 0.608, 0.5511, 0.7046], ["Lu", 0.7831, 0.5223, 0.6868], ["Lu", 0.9382, 0.5026, 0.8009], ["H", 0.9781, 0.4638, 0.2225], ["H", 0.6933, 0.088, 0.2153], ["H", 0.722, 0.66, 0.2429], ["H", 0.0484, 0.8064, 0.2157], ["H", 0.8519, 0.7675, 0.9185], ["H", 0.8389, 0.2643, 0.8665], ["H", 0.8092, 0.376, 0.8993], ["H", 0.2998, 0.013, 0.9166]]}, "structure_after_r2scan": {"lattice_angstrom": [[11.0, 0.0, 0.0], [-5.5, 9.526, 0.0], [0.0, 0.0, 23.82]], "sites_fractional": [["Mo", 0.2743, 0.7508, 0.0711], ["S", 0.9421, 0.42, 0.0045], ["S", 0.9398, 0.4191, 0.1336], ["Mo", 0.4409, 0.0854, 0.072], ["S", 0.1083, 0.7534, 0.005], ["S", 0.1074, 0.7504, 0.1354], ["Mo", 0.2724, 0.2513, 0.0736], ["S", 0.9407, 0.9174, 0.0059], ["S", 0.9402, 0.9197, 0.1371], ["Mo", 0.4377, 0.585, 0.0735], ["S", 0.1107, 0.2536, 0.0057], ["S", 0.1035, 0.2525, 0.1373], ["Mo", 0.6062, 0.9186, 0.0707], ["S", 0.2766, 0.5854, 0.0052], ["S", 0.2716, 0.5862, 0.1378], ["Mo", 0.6074, 0.4167, 0.0737], ["S", 0.2733, 0.087, 0.0077], ["S", 0.2734, 0.0832, 0.1381], ["Mo", 0.7739, 0.7519, 0.072], ["S", 0.4399, 0.4174, 0.0099], ["S", 0.4403, 0.4181, 0.1396], ["Mo", 0.9416, 0.0852, 0.0703], ["S", 0.6046, 0.749, 0.0068], ["S", 0.6078, 0.7544, 0.1375], ["Mo", 0.7727, 0.2513, 0.0695], ["S", 0.4402, 0.9194, 0.0055], ["S", 0.4401, 0.9173, 0.1369], ["Mo", 0.9403, 0.5864, 0.07], ["S", 0.6042, 0.2518, 0.0057], ["S", 0.6097, 0.2501, 0.1375], ["Mo", 0.1065, 0.9185, 0.0718], ["S", 0.7696, 0.5826, 0.0065], ["S", 0.7761, 0.5862, 0.1374], ["Mo", 0.1099, 0.4212, 0.0705], ["S", 0.7738, 0.0843, 0.0044], ["S", 0.7756, 0.0861, 0.1342], ["O", 0.662, 0.286, 0.7018], ["N", 0.7743, 0.3094, 0.8666], ["O", 0.027, 0.1761, 0.5496], ["Lu", 0.7128, 0.2909, 0.2886], ["Lu", 0.3419, 0.172, 0.6032], ["N", 0.1318, 0.6263, 0.3682], ["O", 0.0272, 0.6947, 0.8355], ["Lu", 0.8573, 0.7854, 0.4466], ["O", 0.3259, 0.5521, 0.4072], ["Lu", 0.8803, 0.7747, 0.8056], ["O", 0.7618, 0.92, 0.6165], ["Lu", 0.1816, 0.8266, 0.4056], ["O", 0.2881, 0.0993, 0.6884], ["O", 0.7014, 0.1959, 0.5255], ["O", 0.1002, 0.3477, 0.3483], ["O", 0.7699, 0.554, 0.7818], ["Lu", 0.211, 0.76, 0.5323], ["Lu", 0.9718, 0.6099, 0.3173], ["Lu", 0.6941, 0.2825, 0.4332], ["Lu", 0.5976, 0.7756, 0.5578], ["O", 0.6355, 0.9242, 0.4892], ["O", 0.4861, 0.7358, 0.704], ["Lu", 0.0246, 0.1559, 0.3972], ["O", 0.5983, 0.3813, 0.2646], ["Lu", 0.4892, 0.0143, 0.5159], ["O", 0.7668, 0.7142, 0.5283], ["O", 0.2973, 0.0037, 0.5421], ["O", 0.9486, 0.4073, 0.263], ["O", 0.425, 0.3682, 0.3563], ["O", 0.9211, 0.2793, 0.6345], ["Lu", 0.6101, 0.4901, 0.5452], ["O", 0.4777, 0.5916, 0.4983], ["Lu", 0.0939, 0.4582, 0.4338], ["Lu", 0.9368, 0.7585, 0.5851], ["O", 0.2679, 0.453, 0.2555], ["Lu", 0.7049, 0.8374, 0.3188], ["O", 0.9954, 0.7741, 0.2549], ["Lu", 0.6904, 0.2287, 0.6186], ["O", 0.633, 0.6378, 0.2787], ["O", 0.5399, 0.0269, 0.8001], ["Lu", 0.0664, 0.3684, 0.7169], ["O", 0.2576, 0.3112, 0.6295], ["O", 0.1994, 0.173, 0.2693], ["Lu", 0.2104, 0.1627, 0.7559], ["O", 0.3295, 0.2823, 0.5237], ["O", 0.1126, 0.5216, 0.5256], ["O", 0.9708, 0.7751, 0.3675], ["Lu", 0.2804, 0.5811, 0.3271], ["O", 0.5096, 0.0341, 0.6372], ["Lu", 0.3951, 0.3593, 0.266], ["N", 0.2813, 0.9588, 0.3309], ["O", 0.0914, 0.9394, 0.7775], ["Lu", 0.018, 0.5128, 0.6167], ["Lu", 0.4731, 0.9694, 0.3082], ["Lu", 0.6969, 0.7655, 0.6854], ["N", 0.2919, 0.8639, 0.7277], ["Lu", 0.0911, 0.9637, 0.3073], ["O", 0.9573, 0.4957, 0.7117], ["O", 0.0372, 0.1612, 0.7166], ["O", 0.3377, 0.4856, 0.9152], ["Lu", 0.3908, 0.1555, 0.3794], ["Lu", 0.537, 0.8244, 0.7877], ["O", 0.924, 0.0328, 0.3187], ["Lu", 0.28, 0.514, 0.8352], ["Lu", 0.4758, 0.0917, 0.7233], ["O", 0.1739, 0.078, 0.4079], ["O", 0.6484, 0.0795, 0.2496], ["Lu", 0.2032, 0.3769, 0.5536], ["N", 0.5904, 0.1566, 0.3541], ["O", 0.2136, 0.534, 0.655], ["O", 0.0695, 0.4155, 0.8032], ["Lu", 0.0677, 0.2686, 0.2695], ["Lu", 0.2366, 0.8453, 0.8174], ["O", 0.7427, 0.8424, 0.7676], ["Lu", 0.8356, 0.1128, 0.5045], ["O", 0.0734, 0.9841, 0.6011], ["O", 0.4286, 0.216, 0.7861], ["Lu", 0.3916, 0.501, 0.674], ["Lu", 0.5554, 0.5654, 0.9068], ["O", 0.0549, 0.8105, 0.4891], ["O", 0.8861, 0.7488, 0.6767], ["O", 0.8893, 0.2523, 0.4345], ["Lu", 0.1406, 0.0593, 0.5054], ["O", 0.3359, 0.0076, 0.8856], ["O", 0.4888, 0.7942, 0.3348], ["Lu", 0.3855, 0.4112, 0.4459], ["Lu", 0.5362, 0.4467, 0.7877], ["O", 0.549, 0.5993, 0.6085], ["Lu", 0.4981, 0.7517, 0.4324], ["O", 0.3069, 0.3988, 0.7587], ["O", 0.7949, 0.4485, 0.3576], ["O", 0.6257, 0.4476, 0.449], ["O", 0.9279, 0.9976, 0.462], ["O", 0.5166, 0.6153, 0.8269], ["O", 0.8257, 0.5216, 0.5987], ["O", 0.4789, 0.1503, 0.4549], ["O", 0.1621, 0.3152, 0.4593], ["O", 0.4116, 0.7999, 0.5666], ["O", 0.3492, 0.8333, 0.455], ["O", 0.3352, 0.7234, 0.8289], ["Lu", 0.3479, 0.7859, 0.6546], ["N", 0.6751, 0.7267, 0.3921], ["Lu", 0.6457, 0.5232, 0.3606], ["O", 0.7819, 0.7457, 0.8889], ["Lu", 0.1217, 0.8794, 0.6877], ["O", 0.5552, 0.3098, 0.5947], ["Lu", 0.533, 0.1844, 0.8554], ["Lu", 0.9679, 0.0966, 0.633], ["O", 0.5572, 0.3921, 0.8763], ["N", 0.1295, 0.7435, 0.6162], ["O", 0.5897, 0.5367, 0.7068], ["Lu", 0.767, 0.5074, 0.6904], ["Lu", 0.9237, 0.4909, 0.8049], ["H", 0.9502, 0.4279, 0.2232], ["H", 0.6703, 0.0635, 0.2122], ["H", 0.6688, 0.6045, 0.2489], ["H", 0.0226, 0.7744, 0.2165], ["H", 0.8496, 0.7605, 0.9176], ["H", 0.8259, 0.2546, 0.8714], ["H", 0.791, 0.3642, 0.9031], ["H", 0.2776, 0.0167, 0.9134]]}, "definitions": "The barrier for holes is the channel's valence edge less the insulator's, and that for electrons is the insulator's conduction edge less the channel's. By our own rule, the glass's valence edge passes over one filled level for every 20 anions, which in oxides usually puts it 0.2 to 0.7 eV under the highest, and with nitrogen can put it further. Its conduction edge passes over up to as many empty levels that are spread over fewer than ten atoms.", "notes_on_the_results": {"why_null": "Most of this design's stacks have no gap, so charge can cross their interfaces and pin the line-up. The mean barriers are left null, as are those of each stack with no gap."}, "run_times": ["r²SCAN and HSE06 on the channel in our DFT code, 2 runs (3 to 12 atoms): 8 to 30 s each on 16 vCPUs (AMD EPYC, Intel Xeon).", "melt, quench and vibrations of the glass with PET-MAD, 6 runs (102 atoms): 1,807 to 3,813 s each on 4 vCPUs (AMD EPYC).", "r²SCAN relaxation of the glass in our DFT code, 6 runs (102 atoms): 217 to 695 s each on 16 vCPUs (AMD EPYC).", "levels of the glass in our DFT code, once with HSE06 and twice with dielectric-dependent PBE0, 6 runs (102 atoms): 584 to 1,230 s each on 16 vCPUs (AMD EPYC, Intel Xeon).", "melt and quench of the film with PET-MAD, 16 runs (121 atoms): 1,687 to 3,472 s each on 4 vCPUs (AMD EPYC).", "relaxation of the sheet on the film with PET-MAD and D3, 16 runs (157 atoms): 213 to 610 s each on 4 vCPUs (AMD EPYC, Intel Xeon).", "r²SCAN+rVV10 relaxation of the stack in our DFT code, 16 runs (157 atoms): 114 to 270 s each on 16 vCPUs (AMD EPYC, Intel Xeon)."]}